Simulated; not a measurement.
{"formula": "ZnTa2O6", "space_group": "P321", "property": "elastic stiffness", "method": {"name": "r²SCAN, from the stresses under strains of about 1% with the atoms relaxed, at 0 K", "program": "dft", "known_error": "In our tests of r²SCAN on semiconductors and insulators without moments, the bulk modulus was typically 6% from the measured one (167 crystals), and the shear modulus 4%, mostly too high (57)."}, "notes": ["The constants are the independent ones, in Voigt's notation, with x along a and y in the plane of a and b.", "The first three moduli are a polycrystal's, as Hill's means of Reuss's and Voigt's bounds, and they give the sound speeds and the Debye temperature. The hydrostatic bulk modulus is a single crystal's, in the limit of zero pressure. The minimum conductivity is Cahill's estimate of what vibrations alone would carry in the same solid fully disordered, at high temperature, and isn't the crystal's.", "An elastically stable crystal can still have unstable vibrations.", "The values leave out spin–orbit coupling.", "The remaining notes are on the crystal's structure and ground state.", "In a wide-gap oxide of Ti, V, Nb, Ta, Mo or W, the gap in r²SCAN is typically 0 to 15% below the measured edge of absorption, by our tests."], "structure": {"cell": {"a": 8.702, "c": 4.572}, "sites": [["Zn", "1a", 0, 0, 0], ["Zn", "2d", "1/3", "2/3", 0.4902], ["Ta", "3e", 0.6371, 0, 0], ["Ta", "3f", 0.3027, 0, 0.5], ["O", "6g", 0.0995, 0.541, 0.7392], ["O", "6g", 0.111, 0.8786, 0.7624], ["O", "6g", 0.2105, 0.7805, 0.2557]], "relaxed_in": "r²SCAN", "starting_structure": "a calculated one from the Alexandria database"}, "values": {"bulk_modulus_GPa": 219, "shear_modulus_GPa": 101, "young_modulus_GPa": 263, "poisson_ratio": 0.3, "elastically_stable": true, "elastic_constants_GPa": {"C11": 331, "C12": 152, "C13": 165, "C33": 345, "C44": 125, "C14": 4.0}, "density_g_per_cm3": 8.69, "hydrostatic_bulk_modulus_GPa": 219, "bulk_modulus_bounds_GPa": [219, 219], "shear_modulus_bounds_GPa": [99.7, 103], "universal_anisotropy_index": 0.16, "bulk_over_shear_modulus": 2.16, "young_moduli_along_x_y_z_GPa": [230, 230, 233], "linear_compressibilities_along_x_y_z_per_TPa": [1.6, 1.6, 1.37], "longitudinal_sound_speed_km_per_s": 6.38, "transverse_sound_speed_km_per_s": 3.41, "mean_sound_speed_km_per_s": 3.81, "debye_temperature_K": 509, "minimum_lattice_thermal_conductivity_W_per_m_K": 1.5}, "ground_state": {"method": "r²SCAN", "program": "dft", "energy_above_hull_meV_per_atom": 17, "magnetic_order": "none"}, "notes_on_the_results": {"notes": ["The remaining notes are on the crystal's structure and ground state.", "The crystal lies 17 meV per atom above another structure of this formula, a measured one (COD 2002311) in space group Pbcn."]}, "run_times": {"this_property": ["r²SCAN relaxation in a fixed cell for the elastic constants, 5 runs (27 atoms, 84 k-points): from 20 s (4 steps) to 57 s (6 steps) on 16 vCPUs (AMD EPYC), summing to 3.5 min."]}}